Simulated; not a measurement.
{"formula": "ScMn2CP", "space_group": "Cmcm", "property": "Bader charges", "method": {"name": "r²SCAN, with Bader's analysis of the density", "program": "our DFT code", "known_error": "In our tests on over 100 crystals, our DFT code's and VASP's mean charges of an element differed by 0.01 e in the median, and by about 0.3 e at most, in perchlorates, where our DFT code's match a calculation with all the electrons."}, "notes": ["A Bader charge is not an oxidation state: in a salt it's usually smaller, and in an alloy it also counts how the atoms share the space.", "Our own script averages the atoms' charges, and gives any maximum of the density on a bond between two like atoms of a non-metal or metalloid to those atoms.", "Electrons between the atoms, as in an electride, count as an atom's unless the density has a maximum there.", "The remaining notes are on the crystal's structure and ground state.", "r²SCAN can give a metal moments that are too large, or that the real one lacks, and can choose the wrong order."], "values": {"mean_charges_e": {"Sc": 1.75, "Mn": 0.6, "C": -1.66, "P": -1.3}, "mean_basin_volumes_Å3": {"Sc": 10.2, "Mn": 10.7, "C": 13.7, "P": 17.8}}, "structure": {"cell": {"a": 3.464, "b": 10.774, "c": 6.774}, "sites": [["Sc", "4c", 0, 0.4654, 0.25], ["Mn", "8f", 0, 0.1659, 0.0538], ["C", "4a", 0, 0, 0], ["P", "4c", 0, 0.7364, 0.25]], "relaxed_in": "r²SCAN", "starting_structure": "a calculated one from the Alexandria database"}, "ground_state": {"method": "r²SCAN", "program": "our DFT code", "energy_above_hull_meV_per_atom": 58, "magnetic_order": "antiferromagnetic"}, "run_times": {"this_property": ["Our DFT code, r²SCAN single point with Bader charges (10 atoms, 750 k-points, spin-polarised): 60 s on 16 vCPUs (AMD EPYC)."]}}